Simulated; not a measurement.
{"formula": "Y12Co6Ge", "space_group": "Im-3", "property": "magnetic ordering temperature, exchange couplings and magnons", "method": {"name": "r²SCAN linear response, with a classical Monte Carlo", "program": "The DFT code and UppASD 6.0.2"}, "notes": ["The spins are turned slightly, with all the electrons free to relax, and the energy is mapped on E = −Σ J e·e over pairs of unit vectors, so a positive J favours parallel spins.", "The Curie–Weiss temperature is much rougher than an ordering temperature, and can have the wrong sign where couplings compete.", "A coupling's neighbours are the number of such pairs that an atom of its first site has, on average.", "The remaining notes are on the crystal's structure and ground state.", "r²SCAN puts the magnetic metals Cr, Fe and Co too low in energy beside many of their compounds, so one that has been made can seem unstable, most of all where that element is among its competing phases.", "r²SCAN can give a metal moments that are too large, or that the real one lacks, and can choose the wrong order."], "caution": "Some of these results are doubtful; see the notes after them.", "structure": {"cell": {"a": 9.659}, "sites": [["Y", "24g", 0, 0.1928, 0.3], ["Co", "12e", 0.1115, 0, 0.5], ["Ge", "2a", 0, 0, 0]], "relaxed_in": "r²SCAN", "starting_structure": "a calculated one from the Alexandria database"}, "values": {"curie_temperature_K": 203, "mean_field_temperature_K": 333, "curie_weiss_temperature_K": 333, "model_keeps_the_order": true, "magnon_bandwidth_meV": 339, "mean_spins_by_hirshfeld_partitioning_μB": {"Co": 0.8}, "chief_couplings": [{"pair": "Co–Co", "distance_Å": 2.15, "neighbours": 1, "J_meV": 46.3}, {"pair": "Co–Co", "distance_Å": 3.9, "neighbours": 4, "J_meV": 2.4}, {"pair": "Co–Co", "distance_Å": 6.0, "neighbours": 4, "J_meV": 3.7}, {"pair": "Co–Co", "distance_Å": 6.21, "neighbours": 8, "J_meV": 1.2}, {"pair": "Co–Co", "distance_Å": 7.34, "neighbours": 4, "J_meV": -1.1}, {"pair": "Co–Co", "distance_Å": 9.66, "neighbours": 4, "J_meV": 0.9}, {"pair": "Co–Co", "distance_Å": 9.66, "neighbours": 2, "J_meV": 0.2}]}, "ground_state": {"method": "r²SCAN", "program": "dft", "energy_above_hull_meV_per_atom": 42, "magnetic_order": "ferrimagnetic"}, "notes_on_the_results": {"notes": ["In this calculation it is a metal. The moment on Y (0.35 μB) counts as induced, and not as a spin. Induced moments are by Hirshfeld's partitioning. The spins of Co are given the atoms' own moments, by Hirshfeld's partitioning, since the DFT code's figure for the moment that turns with each is much smaller, or of the other sign. The magnons depend on that choice, and are rough.", "All of one atom's couplings add up to: Co +86.1 meV. The model fades them out between 12 and 24 Å, and each sum is of the faded ones, though the chief couplings are given whole.", "In the model this order is stable against every small turn, so no spiral, canting or other order lies lower.", "Moments this small change their size as they turn, which the model leaves out, so the temperatures may be wrong by a factor of two or more.", "The magnons are from linear spin-wave theory without anisotropy, and the stiffness D of ħω = Dq² is 6910 meV Å². That is an exchange stiffness A of 3.3 pJ/m. The stiffness is for the crystal's own net moment, which is 0.11 times the sum of the model's spins. With the two so far apart, neither stiffness is given as a value. The higher magnons would be broadened by the electrons' spin flips. The model holds these small moments at a fixed size, so its magnons may be far off.", "The response is on a k-mesh of 216 points, with a smearing of 0.1 eV.", "A metal's distant couplings converge slowly. In our test on 142 metals of up to 16 atoms, by the force theorem, a k-mesh 1.5 times as fine, with the couplings faded out by 36 Å, changed the mean-field temperature by a median 1%. It changed those stiffnesses and magnon speeds that we would give as values by a median 3%, and one in ten by over 14%, and it reversed the order's stability against small turns in 9 of the metals."]}, "run_times": {"this_property": ["r²SCAN single point (19 atoms, 32 k-points, spin-polarised, light settings): 25 s on 4 vCPUs (Intel Xeon).", "r²SCAN single point with exchange couplings (19 atoms, 6×6×6 k-mesh, spin-polarised): 12 min on 16 vCPUs (Intel Xeon).", "UppASD, classical Heisenberg Monte Carlo temperature scan with the model's ground state and spin waves (6 spins and 2,331 couplings per cell, supercells of some thousands of spins): 5.2 min on 2 vCPUs (AMD EPYC).", "Together these used 3.4 vCPU-hours."]}}